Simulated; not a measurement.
{"formula": "CeGa", "space_group": "Cmcm", "property": "Bader charges", "method": {"name": "r²SCAN, with Bader's analysis of the density", "program": "our DFT code", "known_error": "In our tests on over 100 crystals, our DFT code's and VASP's mean charges of an element differed by 0.01 e in the median, and by about 0.3 e at most, in perchlorates, where our DFT code's match a calculation with all the electrons."}, "notes": ["A Bader charge is not an oxidation state: in a salt it's usually smaller, and in an alloy it also counts how the atoms share the space.", "Our own script averages the atoms' charges, and gives any maximum of the density on a bond between two like atoms of a non-metal or metalloid to those atoms.", "Electrons between the atoms, as in an electride, count as an atom's unless the density has a maximum there.", "The remaining notes are on the crystal's structure and ground state.", "r²SCAN leaves the 4f electron of trivalent Ce at the Fermi level, which can make an insulator a metal. A partly filled 4f shell has several states in r²SCAN, and a calculation can end in one that is up to 0.1 eV per atom above the lowest.", "r²SCAN can give a metal moments that are too large, or that the real one lacks, and can choose the wrong order."], "caution": "The crystal's structure or ground state is in some doubt; see the notes after the results.", "structure": {"cell": {"a": 4.478, "b": 11.274, "c": 4.176}, "sites": [["Ce", "4c", 0, 0.1423, 0.25], ["Ga", "4c", 0, 0.4319, 0.25]], "relaxed_in": "r²SCAN", "starting_structure": "a calculated one from the Materials Project"}, "values": {"mean_charges_e": {"Ce": 1.22, "Ga": -1.22}, "mean_basin_volumes_Å3": {"Ce": 25.5, "Ga": 27.2}}, "ground_state": {"method": "r²SCAN", "program": "our DFT code", "energy_above_hull_meV_per_atom": 0, "magnetic_order": "ferromagnetic", "kind_of_order_is_decided_in_this_method": false}, "notes_on_the_results": {"notes": ["The remaining notes are on the crystal's structure and ground state.", "Learned potentials relaxed some other structures of this formula and put them higher, and DFT didn't calculate them, so one may still be lower.", "The magnetic order is undecided, since the lowest states are too close to rank with confidence."]}, "run_times": {"this_property": ["Our DFT code, r²SCAN single point with Bader charges (4 atoms, 2,048 k-points, spin-polarised): 58 s on 16 vCPUs (AMD EPYC)."]}}